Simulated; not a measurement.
{"formula": "HBr", "space_group": "Cmc2_1", "property": "refractive index and optical absorption", "method": {"name": "r²SCAN+rVV10 by independent particles, moved to HSE06's gap, without excitons, local fields, phonons or spin–orbit coupling", "program": "dft", "known_error": "In our tests on three crystals of molecules or rare-gas atoms the refractive index was 6 to 9% too high, partly because their relaxed cells are denser than the measured ones."}, "notes": ["The onsets rest on HSE06's gap, which is too narrow in such crystals, and leave out excitons, which lower a real edge and so take back much of that error, or reverse it. In our two tests, that gap lay 0.3 and 0.4 eV above the measured edge of absorption.", "The remaining notes are on the crystal's structure and ground state.", "In a crystal of molecules, the gap in r²SCAN+rVV10 was typically 35 to 45% narrower than by G₀W₀ in our tests."], "caution": "Some of these results are doubtful; see the notes after them.", "values": {"refractive_index_at_long_wavelengths": 1.71, "electronic_permittivity": 2.93, "refractive_index_at_589_nm": 1.74, "refractive_index_at_589_nm_by_polarisation": {"along a": 1.59, "along b": 1.81, "along c": 1.81}, "birefringence_at_long_wavelengths": 0.204, "birefringence_at_589_nm": 0.22, "abbe_number": 37, "onset_of_direct_absorption_at_1_per_μm_eV": 6.08, "onset_above_band_gap_eV": 0.15, "onset_of_direct_absorption_at_10_per_μm_eV": 6.88, "direct_absorption_at_589_nm_per_μm": 0, "efficiency_of_an_ideal_solar_cell_0.5_μm_thick_by_direct_absorption_percent": 0.0}, "structure": {"cell": {"a": 6.11, "b": 5.225, "c": 5.385}, "sites": [["H", "4a", 0, 0.0599, 0], ["Br", "4a", 0, 0.2573, 0.1896]], "relaxed_in": "r²SCAN+rVV10", "starting_structure": "a measured one, of the deuterated compound, from the Crystallography Open Database"}, "ground_state": {"method": "r²SCAN+rVV10", "program": "dft", "energy_above_hull_meV_per_atom": 0, "magnetic_order": "none"}, "notes_on_the_results": {"notes": ["Every transition is moved up by 0.77 eV, which makes the least direct gap 5.93 eV, as in HSE06. That is also its band gap.", "The transition across r²SCAN+rVV10's least direct gap, at Γ, is allowed: its Kane energy 2|p|²/m is 2.18 eV, as a mean over polarisations (6.5 along a, 0.00 along b and 0.00 along c).", "Some polarisation reaches 1 per μm at 5.94 eV, and at 6.58 eV all of them do, a spread of 0.64 eV. By axis, it is first reached at 5.94 eV along a, 6.58 eV along b and 6.37 eV along c.", "Up to 13 eV, the mean ε₂, smoothed by 0.1 eV, has peaks of 6.5 at 7.4 eV, 4.4 at 10.3 eV and 4.5 at 10.9 eV.", "Spin–orbit coupling, which is left out, narrows the band gap by 0.07 eV, and may move the onsets by as much.", "The remaining notes are on the crystal's structure and ground state.", "Its volume ends 8% smaller than in the measured structure from which it began. The calculation leaves out thermal and zero-point expansion."]}, "run_times": {"this_property": ["HSE06 single point with band energies (4 atoms, 64 k-points, bands at 1 k-point): 7 s on 16 vCPUs (AMD EPYC).", "r²SCAN+rVV10 single point with independent-particle optics (4 atoms, 192 k-points, 96-point k-mesh for the optics, 26 bands, k·p interpolation between the k-points): 14 s on 4 vCPUs (AMD EPYC).", "r²SCAN+rVV10 single point with independent-particle optics (4 atoms, 192 k-points, 1 k-point for the optics, 11 empty bands): 8 s on 4 vCPUs (AMD EPYC).", "Together these used 3.3 vCPU-minutes."]}}